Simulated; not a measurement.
{"formula": "TiAgZn2", "space_group": "Fm-3m", "property": "magnetic ground state among collinear orders", "method": {"name": "r²SCAN", "program": "dft", "known_error": "On metals with no moment on V to Ni or in an f shell in our tests, it told rightly whether a magnet has a net moment or is an antiferromagnet in 4 of 7, gave moments to 7 of 18 that have no magnetic order, and made weak magnets' moments several times too large. Its competing phases and elements may have used any of our builds. Put on one zero, their energies agreed within 0.13 meV per atom in nine of ten, but about one magnetic run in fifty ended in another state."}, "notes": ["The moments are spins alone, and a site's is that within a sphere whose radius is about 0.4 of its atom's shortest bond."], "caution": "Some of these results are doubtful; see the notes after them.", "values": {"magnetic_order": "antiferromagnetic", "kind_of_order_is_decided_in_this_method": true, "net_moment_μB_per_formula_unit": 0.0, "site_moments_μB": {"Ti": [0.76, -0.76]}, "list_of_orders": [{"order": "the ground state's order (spins opposed in half of the Ti–Ti pairs at 4.41 Å)", "energy_meV_per_magnetic_atom": -36}, {"order": "spins opposed in 2/3 of the Ti–Ti pairs at 4.41 Å", "energy_meV_per_magnetic_atom": -31}, {"order": "parallel spins (0.3 μB on Ti)", "energy_meV_per_magnetic_atom": -9.4}, {"order": "no moments", "energy_meV_per_magnetic_atom": 0}]}, "structure": {"cell": {"a": 6.249}, "sites": [["Ti", "4a", 0, 0, 0], ["Ag", "4b", 0.5, 0.5, 0.5], ["Zn", "8c", 0.25, 0.25, 0.25]], "relaxed_in": "r²SCAN", "starting_structure": "a calculated one from the Alexandria database"}, "ground_state": {"method": "r²SCAN", "program": "dft", "energy_above_hull_meV_per_atom": 136}, "notes_on_the_results": {"notes": ["By their coarse meshes of k-points, the list's energies can be several meV off.", "Spins are opposed in half of the Ti–Ti pairs at 4.42 Å and in all at 6.25 Å. The spins form alternating (111) layers, 3.6 Å apart. Only some starts reach its moments, and DFT often gives such a metal moments that the real one lacks, so this one's may not be real.", "This is the lowest state found from six collinear starts. The list's distances and energies, per Ti, are from rougher runs with fewer k-points, on the structure relaxed from parallel spins. With the two compared states relaxed and with the full k-points, this state lies 31 meV per Ti below parallel spins."]}}